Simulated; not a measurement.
{"material": "amorphous SiO₂/largely crystalline HfO₂ with an oxide layer of 50% Al and 50% Ba", "family": "dipole layers between amorphous silica and largely crystalline hafnia", "design": {"dopant": "Ba", "codopant": "Al", "share": 50}, "added_cations_1e14_per_cm2": {"Al": 3.63, "Ba": 3.63}, "method": "Learned potentials made this structure. NEP89 quenched the two films, and PET-MAD relaxed them, and then, with every mass set to 25 u, melted the middle of the stack at 5000 K, held it at 3200 K for 4.5 ps, cooled it to 1400 K in 9 ps and then to 100 K, and relaxed it. r²SCAN at 500 eV (PAW, Γ point, dipole correction) then relaxed it for up to 12 steps, towards 0.12 eV/Å. Atoms tagged 0 stayed where the potentials put them, and those tagged 2 moved as one body. The undoped stacks' and crystalline oxides' values were calculated beforehand in the DFT code, with the same PAW files. A threshold shift is the vacuum step of a blank, which is the same stack with a layer of HfO₂, less this stack's.", "check_against_measurements": "This method missed its check: for six elements, differences between mean shifts were 0.32 V off, where 0.25 was allowed and predicting no change gives 0.44. That supports a large change's direction, and not its size. The other quantities are unchecked. Measured with Al alone, in other stacks: +40 mV for each 10¹⁴/cm² (Suarez-Segovia et al., IEEE Electron Device Letters), and +0.12 V for 0.56 nm of its oxide (Zheng et al., IEEE Transactions on Electron Devices, 2022). No measured shift was compared for Ba.", "limits": "There is no silicon channel, gate metal or fixed charge, and the layer was put at the interface by hand. The potentials have no explicit long-range electrostatics. PET-MAD's energies favour large dipoles more than r²SCAN's do, so it probably exaggerates differences between layers. The slab's free faces can set its gap. The melt's height is fixed by an assumed volume for each oxide, which the added thickness mostly repeats.", "note": "This is one small glass. Its step scatters from glass to glass by 0.6 to 1.2 V, depending on the layer, so only the mean of many is a prediction. A state's shares are as the DFT code divides it among the atoms, and another division would give other shares.", "zero_of_the_shifts": "The blank only adds HfO₂ to HfO₂, which should shift nothing, yet its vacuum step lies 0.26 ± 0.05 V from that of the stack with no layer, for an unknown cause. So the zero of these shifts is unsure by about that much, and those from the blank were mostly more negative than the measured ones.", "threshold_shift_of_all_cells_V": {"mean": -0.695, "standard_error": 0.081, "cells": 128, "mean_from_the_stack_with_no_layer": -0.43}, "r2SCAN": {"vacuum_step_hafnia_less_silica_eV": -1.319, "slab_gap_eV": 4.276, "highest_filled_state_shares": {"Si": 0.04, "O": 0.94, "Hf": 0.0, "Al": 0.0, "Ba": 0.02}, "lowest_empty_state_shares": {"Si": 0.0, "O": 0.4, "Hf": 0.6, "Al": 0.0, "Ba": 0.0}, "threshold_shift_V": -0.225, "largest_force_left_eV_per_angstrom": 0.116, "dopants": {"Al": {"effective_coordination_number": 4.21, "oxygen_bond_angstrom": 1.791, "share_of_its_oxygens_on_Si": 0.12, "share_of_its_oxygens_on_Hf": 0.88}, "Ba": {"effective_coordination_number": 5.26, "oxygen_bond_angstrom": 2.709, "share_of_its_oxygens_on_Si": 0.39, "share_of_its_oxygens_on_Hf": 0.65}}, "Si_O_Si_bridges": 45, "oxygens_on_one_Si": 6, "O_O_bonds": 0}, "structure_from_the_learned_potentials": {"cell_angstrom": [10.5, 10.5, 29.0], "elements": "Si O Si Si Si O O O O Si O O Si O O O O O Si O O Si O O Si Si O Si O Si O O O O Si O O Si O Si O O O Si Si O Si Si Si O Si O O O Si O O O O O O O O Si O O O O O Si O O Hf O Hf O O O O O O Hf O O O Hf Hf O Hf O O Hf Hf Hf O O Hf O Hf O O Hf Hf Hf O Hf O O O Hf O O Hf Hf Hf O O O O O O Hf O O Hf O O O O O O O O O O Hf O O Hf Hf O O O O O O O Al Al O Ba O Al Ba Al O O O O Ba Ba O", "tags": "000010011100010000011100110110011101101110000110110000111001101111001000221212122212212122222111211121122122221122122121122111222221111112111111111111111111111111", "positions_angstrom": [[8.664, 9.329, 6.186], [10.185, 8.838, 6.125], [7.684, 6.596, 6.039], [7.259, 2.282, 8.465], [7.578, 9.242, 12.757], [2.057, 10.131, 6.107], [5.978, 1.662, 7.672], [2.33, 5.79, 11.375], [3.508, 8.098, 11.95], [2.884, 2.424, 8.989], [9.453, 3.037, 5.193], [3.985, 9.291, 7.583], [4.941, 5.082, 6.212], [9.956, 10.03, 9.703], [10.035, 4.465, 7.442], [1.264, 8.725, 8.171], [8.048, 9.364, 7.706], [1.68, 3.224, 8.239], [7.469, 8.053, 8.506], [3.79, 0.209, 12.102], [3.452, 7.427, 9.444], [2.388, 0.772, 11.419], [6.226, 5.941, 5.696], [8.746, 0.332, 5.576], [5.289, 4.459, 9.191], [2.628, 7.292, 10.832], [8.416, 2.32, 7.35], [8.956, 0.537, 10.507], [4.241, 3.229, 9.148], [5.539, 1.998, 6.126], [4.389, 0.881, 5.855], [10.323, 6.139, 12.268], [1.1, 7.865, 10.573], [7.82, 1.302, 9.639], [3.386, 0.126, 6.897], [2.563, 2.116, 10.554], [0.344, 4.963, 9.879], [2.026, 5.938, 6.06], [8.242, 10.191, 11.665], [4.582, 9.297, 11.691], [6.821, 3.729, 9.026], [6.88, 1.986, 5.203], [7.811, 8.13, 5.438], [4.512, 8.522, 8.884], [0.859, 4.606, 8.356], [9.84, 1.728, 11.19], [0.133, 2.278, 12.501], [1.22, 8.806, 6.55], [0.841, 5.158, 11.441], [5.432, 5.322, 10.484], [9.922, 4.499, 5.813], [8.8, 5.603, 5.417], [1.813, 5.718, 7.661], [5.887, 7.891, 8.365], [9.391, 6.574, 13.559], [0.82, 3.724, 12.164], [5.98, 8.926, 12.428], [4.932, 5.23, 7.816], [3.539, 5.602, 5.594], [1.915, 10.173, 10.37], [1.428, 1.235, 12.666], [0.9, 5.006, 5.296], [4.85, 9.523, 10.117], [0.838, 9.191, 9.657], [7.943, 7.916, 10.001], [8.362, 7.785, 13.03], [4.967, 3.49, 5.902], [1.839, 7.519, 5.807], [10.222, 6.973, 14.908], [8.409, 1.913, 5.779], [7.998, 6.759, 7.654], [3.024, 1.074, 8.14], [6.196, 5.239, 22.282], [7.308, 3.489, 21.991], [4.75, 0.278, 19.76], [10.03, 10.487, 21.794], [0.384, 10.363, 18.02], [7.639, 1.74, 23.805], [10.457, 7.158, 17.573], [4.83, 1.736, 23.757], [10.028, 3.482, 21.789], [3.532, 10.486, 23.38], [5.076, 8.366, 17.294], [2.06, 10.486, 21.988], [7.31, 10.491, 21.992], [0.353, 8.969, 16.498], [0.945, 1.736, 22.271], [5.976, 4.853, 20.054], [0.946, 8.736, 22.273], [2.388, 8.737, 23.803], [2.387, 1.739, 23.796], [8.784, 3.486, 23.378], [0.946, 5.235, 22.272], [10.239, 3.624, 19.608], [1.088, 3.115, 18.192], [3.146, 10.037, 18.819], [6.197, 8.74, 22.28], [4.682, 10.202, 15.014], [10.174, 6.973, 19.614], [3.708, 4.443, 18.793], [4.78, 10.489, 21.797], [3.948, 9.903, 16.72], [1.946, 1.232, 18.597], [8.784, 10.489, 23.38], [7.641, 5.238, 23.807], [2.765, 3.892, 17.182], [10.082, 1.737, 23.75], [4.831, 5.238, 23.756], [2.059, 6.986, 21.989], [6.194, 1.74, 22.281], [6.516, 3.054, 14.749], [2.934, 1.625, 16.893], [3.533, 6.986, 23.381], [3.53, 3.486, 23.38], [9.842, 10.168, 19.754], [10.027, 6.985, 21.79], [4.83, 8.736, 23.753], [0.443, 1.601, 20.122], [2.387, 5.236, 23.802], [5.7, 0.27, 17.937], [3.48, 1.966, 19.748], [8.786, 6.987, 23.381], [7.64, 8.743, 23.807], [0.873, 5.298, 20.137], [7.249, 4.972, 18.488], [5.943, 3.248, 17.79], [4.779, 6.987, 21.797], [10.082, 5.235, 23.746], [4.779, 3.487, 21.798], [2.059, 3.488, 21.985], [10.082, 8.732, 23.749], [8.974, 5.363, 19.45], [0.766, 8.666, 20.174], [5.806, 8.986, 20.105], [8.034, 9.216, 16.703], [6.999, 8.846, 18.41], [7.02, 5.073, 16.37], [7.308, 6.99, 21.997], [7.251, 1.69, 18.036], [8.47, 3.58, 14.975], [8.171, 1.602, 16.245], [8.749, 8.416, 19.565], [8.069, 0.24, 19.118], [10.12, 10.133, 15.181], [8.483, 3.078, 18.785], [8.424, 5.289, 13.786], [9.664, 4.456, 16.256], [5.787, 3.877, 16.106], [4.777, 3.399, 19.866], [9.658, 2.482, 13.753], [7.878, 5.626, 10.749], [4.127, 4.044, 15.722], [0.159, 5.864, 16.311], [3.92, 6.992, 19.305], [8.452, 10.489, 15.512], [6.906, 6.884, 18.292], [5.988, 1.915, 20.115], [7.493, 9.994, 14.153], [1.807, 5.434, 16.553], [4.226, 1.885, 14.132], [6.339, 7.494, 15.312], [2.239, 8.957, 16.276]]}, "structure_after_r2SCAN": {"cell_angstrom": [10.5, 10.5, 29.0], "elements": "Si O Si Si Si O O O O Si O O Si O O O O O Si O O Si O O Si Si O Si O Si O O O O Si O O Si O Si O O O Si Si O Si Si Si O Si O O O Si O O O O O O O O Si O O O O O Si O O Hf O Hf O O O O O O Hf O O O Hf Hf O Hf O O Hf Hf Hf O O Hf O Hf O O Hf Hf Hf O Hf O O O Hf O O Hf Hf Hf O O O O O O Hf O O Hf O O O O O O O O O O Hf O O Hf Hf O O O O O O O Al Al O Ba O Al Ba Al O O O O Ba Ba O", "tags": "000010011100010000011100110110011101101110000110110000111001101111001000221212122212212122222111211121122122221122122121122111222221111112111111111111111111111111", "positions_angstrom": [[8.664, 9.329, 6.186], [10.185, 8.838, 6.125], [7.684, 6.596, 6.039], [7.259, 2.282, 8.465], [7.567, 9.275, 12.738], [2.057, 10.131, 6.107], [5.978, 1.662, 7.672], [2.334, 5.822, 11.403], [3.492, 8.146, 11.943], [2.882, 2.426, 8.984], [9.453, 3.037, 5.193], [3.985, 9.291, 7.583], [4.941, 5.082, 6.212], [9.961, 10.061, 9.688], [10.035, 4.465, 7.442], [1.264, 8.725, 8.171], [8.048, 9.364, 7.706], [1.68, 3.224, 8.239], [7.469, 8.053, 8.506], [3.775, 0.25, 12.08], [3.458, 7.425, 9.452], [2.362, 0.795, 11.413], [6.226, 5.941, 5.696], [8.746, 0.332, 5.576], [5.287, 4.457, 9.187], [2.622, 7.318, 10.836], [8.416, 2.32, 7.35], [8.964, 0.564, 10.499], [4.243, 3.224, 9.146], [5.539, 1.998, 6.126], [4.389, 0.881, 5.855], [10.317, 6.178, 12.238], [1.097, 7.884, 10.569], [7.804, 1.311, 9.645], [3.386, 0.126, 6.897], [2.536, 2.129, 10.542], [0.361, 4.982, 9.873], [2.026, 5.938, 6.06], [8.262, 10.22, 11.662], [4.567, 9.343, 11.678], [6.818, 3.733, 9.012], [6.88, 1.986, 5.203], [7.811, 8.13, 5.438], [4.512, 8.522, 8.884], [0.859, 4.606, 8.356], [9.833, 1.78, 11.162], [0.118, 2.316, 12.486], [1.22, 8.806, 6.55], [0.843, 5.19, 11.438], [5.426, 5.312, 10.487], [9.922, 4.499, 5.813], [8.8, 5.603, 5.417], [1.813, 5.718, 7.661], [5.887, 7.891, 8.365], [9.375, 6.614, 13.524], [0.821, 3.756, 12.157], [5.973, 8.963, 12.388], [4.932, 5.23, 7.816], [3.539, 5.602, 5.594], [1.912, 10.186, 10.367], [1.398, 1.258, 12.655], [0.9, 5.006, 5.296], [4.834, 9.546, 10.101], [0.834, 9.208, 9.651], [7.951, 7.922, 9.997], [8.347, 7.818, 12.998], [4.967, 3.49, 5.902], [1.839, 7.519, 5.807], [10.198, 7.025, 14.867], [8.409, 1.913, 5.779], [7.998, 6.759, 7.654], [3.024, 1.074, 8.14], [6.1, 5.289, 22.237], [7.211, 3.539, 21.947], [4.671, 0.333, 19.713], [9.933, 10.536, 21.749], [0.323, 10.411, 17.973], [7.542, 1.79, 23.761], [10.443, 7.227, 17.533], [4.733, 1.786, 23.713], [9.932, 3.532, 21.745], [3.435, 10.536, 23.336], [5.014, 8.434, 17.225], [1.963, 10.535, 21.944], [7.213, 10.541, 21.947], [0.325, 9.033, 16.44], [0.848, 1.786, 22.226], [5.896, 4.892, 20.014], [0.85, 8.786, 22.229], [2.291, 8.787, 23.759], [2.29, 1.789, 23.752], [8.687, 3.536, 23.334], [0.85, 5.285, 22.227], [10.18, 3.68, 19.557], [1.043, 3.187, 18.15], [3.081, 10.11, 18.742], [6.1, 8.79, 22.235], [4.66, 10.349, 14.964], [10.107, 7.025, 19.568], [3.653, 4.505, 18.742], [4.684, 10.539, 21.753], [3.912, 9.996, 16.652], [1.874, 1.294, 18.533], [8.687, 10.538, 23.336], [7.544, 5.287, 23.763], [2.726, 3.942, 17.128], [9.985, 1.787, 23.705], [4.734, 5.288, 23.712], [1.962, 7.036, 21.945], [6.097, 1.789, 22.236], [6.497, 3.151, 14.669], [2.875, 1.701, 16.833], [3.436, 7.035, 23.337], [3.433, 3.536, 23.336], [9.778, 10.22, 19.709], [9.93, 7.035, 21.745], [4.734, 8.786, 23.709], [0.383, 1.651, 20.07], [2.29, 5.286, 23.758], [5.637, 0.326, 17.898], [3.4, 2.024, 19.705], [8.69, 7.036, 23.337], [7.544, 8.792, 23.762], [0.8, 5.354, 20.092], [7.172, 5.023, 18.455], [5.894, 3.298, 17.72], [4.682, 7.036, 21.752], [9.985, 5.284, 23.702], [4.682, 3.536, 21.754], [1.962, 3.538, 21.94], [9.986, 8.781, 23.705], [8.909, 5.421, 19.383], [0.69, 8.718, 20.132], [5.724, 9.045, 20.055], [7.972, 9.262, 16.669], [6.93, 8.895, 18.376], [7.005, 5.119, 16.33], [7.212, 7.04, 21.952], [7.193, 1.742, 18.003], [8.455, 3.631, 14.965], [8.119, 1.654, 16.209], [8.689, 8.466, 19.495], [8.002, 0.294, 19.09], [10.066, 10.196, 15.141], [8.428, 3.128, 18.743], [8.417, 5.32, 13.734], [9.628, 4.533, 16.246], [5.761, 3.94, 16.042], [4.69, 3.45, 19.829], [9.64, 2.54, 13.728], [7.882, 5.62, 10.746], [4.102, 4.112, 15.681], [0.13, 5.938, 16.277], [3.835, 7.062, 19.254], [8.402, 10.532, 15.493], [6.811, 6.929, 18.26], [5.906, 1.974, 20.06], [7.462, 10.03, 14.126], [1.773, 5.484, 16.493], [4.197, 2.033, 14.04], [6.306, 7.532, 15.282], [2.204, 9.056, 16.177]]}, "run_times": ["melt and quench of 2 cells with the learned potential PET-MAD, 64 runs (162 atoms): 2,515 to 5,271 s each on 4 vCPUs (AMD EPYC, Intel Xeon).", "r²SCAN relaxation, 128 runs (162 atoms): 84 to 915 s each on 16 vCPUs (AMD EPYC, Intel Xeon).", "HSE06 single point, 4 runs (162 atoms): 379 to 1,149 s each on 16 vCPUs (AMD EPYC, Intel Xeon)."]}